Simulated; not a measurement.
{"formula": "Ca3GeN", "space_group": "Pm-3m", "property": "electron–phonon coupling and superconductivity", "method": {"name": "An attempt at harmonic phonons and their coupling to the electrons by linear response in r²SCAN, without spin–orbit coupling, and then at the isotropic Eliashberg equations, with an assumed μ* of 0.13, the conventional value (arXiv:cond-mat/9604124), which we take at the phonons' root mean square energy", "program": "dft", "known_error": "In our tests on 39 superconductors it gave 0.3 to 5.5 times the measured transition temperature, and typically 1.3 times, on 20 its λ was typically 1.5 times the value inferred from experiment, and a few metals that hardly superconduct, or don't, got transitions of up to 12 K."}, "notes": ["The DFT code relaxed the crystal again in r²SCAN, where its volume is the same. Linear response gave its harmonic phonons and their coupling to the electrons, on a mesh that stands for a supercell 14 Å wide. The electrons' smearing of 0.4 eV, with which the phonons were calculated, can hide a weak charge-density wave. For the sums over the Fermi surface, the phonons and their coupling were interpolated onto a much denser mesh."], "caution": "Some of these results are doubtful; see the notes after them.", "structure": {"cell": {"a": 4.792}, "sites": [["Ca", "3c", 0, 0.5, 0.5], ["Ge", "1a", 0, 0, 0], ["N", "1b", 0.5, 0.5, 0.5]], "relaxed_in": "r²SCAN", "starting_structure": "a measured one from the Crystallography Open Database"}, "values": {"electron_phonon_coupling_lambda": null, "superconducting_temperature_K": null}, "ground_state": {"method": "r²SCAN", "program": "dft", "energy_above_hull_meV_per_atom": 0, "magnetic_order": "ferromagnetic", "kind_of_order_is_decided_in_this_method": false}, "notes_on_the_results": {"notes": ["No value is given. The ground state has moments, which a run in PBEsol didn't keep, and this calculation is of the crystal without them.", "The run's numbers follow all the same. They may be far off.", "Coupling: λ = 0.42, with 0.89 states per eV per atom at r²SCAN's Fermi level. The density of states is averaged over much less than 0.1 eV, and a mean over that range differs from it. The phonons that couple have a logarithmic mean of 15.7 meV and a root mean square of 22.1 meV, so λ⟨ω²⟩ = 204 meV². That product goes inversely as the mass of the atoms that move, so it weighs light atoms most, and compares the strength of scattering only between crystals of like masses. The highest phonon is 52.7 meV.", "Phonons under 13.8 meV give half of λ. By wavevector, the 41% of the zone that couples most strongly gives half. The three lowest of the 15 branches give 37%. By the atoms that move, Ca gives 0.24, Ge gives 0.13 and N gives 0.05.", "Transition: the isotropic Eliashberg equations give 0.38 K with an assumed repulsion of μ* = 0.13 at the phonons' root mean square energy, 0.82 K with 0.10 and 0.14 K with 0.16. McMillan's formula gives 0.44 K, and Allen and Dynes's 0.45 K.", "The anisotropic equations, which let the gap vary over the Fermi surface as it can in a clean crystal, and follow the density of states away from the Fermi level, give 0.48 K. At a quarter of that temperature, the middle 90% of the states at the Fermi level have gaps of 0.054 to 0.098 meV, a spread of 65% of their mean. With a transition under 1 K, that spread is unsure, and isn't among the values.", "The coupling makes the electrons 1 + λ = 1.42 times as heavy, and with that their heat capacity over the temperature is γ = 14.83 mJ/(mol K²) per formula unit. The bands alone give a plasma energy of E = 2.9 eV and a Fermi speed of v = 0.29 × 10⁶ m/s, in the mean over directions. Without defects, the London penetration depth is then ħc√(1 + λ)/E = 80 nm. Mitrović's fit gives a superconducting gap of Δ = 0.0571 meV for the isotropic transition, and so a coherence length of ħv/(πΔ(1 + λ)) = 743 nm.", "With an eighth of the points on the mesh for the Fermi surface, λ comes out 5% lower, and the transition 0.1 K lower. That is usually mostly the coarser mesh's own error, and no error bar. The full mesh's density of states is within 3% of the converged one. The phonons' own mesh wasn't refined. The phonons were calculated directly at none of the wavevectors that would double the primitive cell, so an instability there could be missed.", "The Fermi level lies on a narrow peak, where the density of states is 30% above its mean over about 0.2 eV either way. The smeared phonons don't feel that peak, and scattering would wash it out, so λ may be too high.", "The remaining notes are on the crystal's structure and ground state.", "The magnetic order is undecided, since the lowest states are too close to rank with confidence. DFT often gives a metal weak moments that the real one lacks, so this one's may not be real."]}, "run_times": {"this_property": ["r²SCAN single point, 2 runs (5 atoms): 4 s (5×5×5 k-mesh) and 6 s (864 k-points) on 4 vCPUs (AMD EPYC).", "r²SCAN relaxation (5 atoms, 500 k-points, 3 steps): 7 s on 4 vCPUs (AMD EPYC).", "r²SCAN DFPT electron–phonon coupling with its ground state, Boltzmann resistivity and Eliashberg equations (5 atoms, 9×9×9 k-mesh, 3×3×3 q-mesh, 20×20×20 fine k- and q-mesh): 17 min on 16 vCPUs (AMD EPYC).", "Together these used 4.6 vCPU-hours."]}}